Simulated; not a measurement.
{"material": "amorphous SiO₂/largely crystalline HfO₂ with an oxide layer of 75% Al and 25% Po", "family": "dipole layers between amorphous silica and largely crystalline hafnia", "design": {"dopant": "Po", "codopant": "Al", "share": 75}, "added_cations_1e14_per_cm2": {"Al": 5.44, "Po": 1.81}, "method": "Learned potentials made this structure. NEP89 quenched the two films, and PET-MAD relaxed them, and then, with every mass set to 25 u, melted the middle of the stack at 5000 K, held it at 3200 K for 4.5 ps, cooled it to 1400 K in 9 ps and then to 100 K, and relaxed it. r²SCAN at 500 eV (PAW, Γ point, dipole correction) then relaxed it for up to 12 steps, towards 0.12 eV/Å. Atoms tagged 0 stayed where the potentials put them, and those tagged 2 moved as one body. The undoped stacks' and crystalline oxides' values were calculated beforehand in the DFT code, with the same PAW files. A threshold shift is the vacuum step of a blank, which is the same stack with a layer of HfO₂, less this stack's.", "check_against_measurements": "This method missed its check: for six elements, differences between mean shifts were 0.32 V off, where 0.25 was allowed and predicting no change gives 0.44. That supports a large change's direction, and not its size. The other quantities are unchecked. Measured with Al alone, in other stacks: +40 mV for each 10¹⁴/cm² (Suarez-Segovia et al., IEEE Electron Device Letters), and +0.12 V for 0.56 nm of its oxide (Zheng et al., IEEE Transactions on Electron Devices, 2022). No measured shift was compared for Po.", "limits": "There is no silicon channel, gate metal or fixed charge, and the layer was put at the interface by hand. The potentials have no explicit long-range electrostatics. PET-MAD's energies favour large dipoles more than r²SCAN's do, so it probably exaggerates differences between layers. The slab's free faces can set its gap. The melt's height is fixed by an assumed volume for each oxide, which the added thickness mostly repeats.", "note": "This is one small glass. Its step scatters from glass to glass by 0.6 to 1.2 V, depending on the layer, so only the mean of many is a prediction. A state's shares are as the DFT code divides it among the atoms, and another division would give other shares.", "zero_of_the_shifts": "The blank only adds HfO₂ to HfO₂, which should shift nothing, yet its vacuum step lies 0.26 ± 0.05 V from that of the stack with no layer, for an unknown cause. So the zero of these shifts is unsure by about that much, and those from the blank were mostly more negative than the measured ones.", "threshold_shift_of_all_cells_V": {"mean": -0.368, "standard_error": 0.079, "cells": 126, "mean_from_the_stack_with_no_layer": -0.106}, "r2SCAN": {"vacuum_step_hafnia_less_silica_eV": -1.613, "slab_gap_eV": 3.928, "highest_filled_state_shares": {"O": 0.95, "Si": 0.03, "Hf": 0.0, "Al": 0.02, "Po": 0.0}, "lowest_empty_state_shares": {"O": 0.44, "Si": 0.01, "Hf": 0.16, "Al": 0.01, "Po": 0.38}, "threshold_shift_V": -0.047, "largest_force_left_eV_per_angstrom": 0.067, "dopants": {"Al": {"effective_coordination_number": 4.13, "oxygen_bond_angstrom": 1.807, "share_of_its_oxygens_on_Si": 0.33, "share_of_its_oxygens_on_Hf": 0.57}, "Po": {"effective_coordination_number": 3.68, "oxygen_bond_angstrom": 2.077, "share_of_its_oxygens_on_Si": 0.25, "share_of_its_oxygens_on_Hf": 0.75}}, "Si_O_Si_bridges": 42, "oxygens_on_one_Si": 12, "O_O_bonds": 0}, "structure_from_the_learned_potentials": {"cell_angstrom": [10.5, 10.5, 29.0], "elements": "O O O O O O Si O O O O Si O Si O O O O O O Si Si O O O Si O O Si Si O O Si O O O Si Si O O O Si O Si O Si O O O O O Si Si Si O O Si Si O Si O Si O Si O O O Si O O O Si O Hf Hf O O Hf O Hf Hf O O Hf O O Hf O O O O O Hf Hf Hf O O O O O O Hf O Hf O O O Hf O Hf O Hf Hf Hf O O Hf O O O O O O Hf O O O O O O O O Hf O O O Hf Hf O O Hf Hf O O O Al O O O Al O Po Al Al O Po O O Al O O Al O O O", "tags": "011100101001001010101011100101000010110010110100011001110010010011011101122211221122222221111111222122221222111221111121211112221121122121222111111111111111111111111", "positions_angstrom": [[5.513, 0.102, 5.73], [9.48, 0.64, 9.984], [10.385, 6.253, 12.076], [6.076, 7.238, 10.652], [1.048, 9.253, 6.494], [4.401, 6.578, 8.618], [4.333, 3.366, 9.871], [0.268, 1.223, 5.689], [4.983, 10.261, 12.145], [9.171, 1.807, 7.675], [7.974, 6.078, 5.561], [1.496, 0.553, 12.352], [6.774, 4.021, 6.539], [9.333, 6.546, 8.302], [8.153, 0.179, 12.477], [2.059, 8.61, 8.807], [8.94, 8.693, 11.059], [5.366, 3.629, 8.621], [9.231, 6.444, 9.871], [2.837, 3.448, 9.18], [5.006, 7.75, 9.568], [8.251, 4.642, 6.339], [4.476, 4.512, 11.011], [7.913, 6.449, 12.189], [3.765, 4.145, 13.666], [6.03, 10.327, 8.744], [4.247, 4.987, 6.576], [6.912, 10.445, 10.159], [10.263, 1.562, 8.827], [2.32, 8.853, 10.361], [8.074, 7.434, 7.748], [4.642, 2.486, 6.322], [9.298, 1.867, 6.055], [9.106, 3.44, 5.617], [0.462, 1.75, 11.938], [2.879, 0.58, 6.229], [4.422, 1.262, 12.18], [1.395, 6.214, 11.364], [4.71, 0.629, 8.203], [7.489, 8.835, 5.634], [2.903, 1.226, 12.83], [4.408, 0.924, 6.613], [1.379, 7.828, 11.126], [7.518, 3.289, 16.715], [7.22, 0.104, 7.69], [4.047, 5.114, 12.455], [5.75, 8.758, 8.507], [9.016, 5.047, 7.729], [2.831, 7.26, 6.673], [1.289, 4.116, 11.572], [1.922, 10.297, 10.96], [1.318, 0.357, 6.609], [1.547, 7.996, 7.4], [1.467, 3.968, 9.903], [2.773, 6.104, 12.232], [1.446, 5.599, 9.792], [7.268, 7.373, 6.314], [4.265, 6.544, 6.996], [6.524, 8.372, 13.168], [5.257, 3.793, 7.008], [1.049, 0.831, 8.146], [6.416, 7.086, 12.232], [5.643, 7.14, 6.354], [7.098, 10.354, 6.079], [4.457, 1.968, 10.688], [3.894, 8.503, 10.459], [0.276, 7.023, 7.682], [8.404, 10.241, 10.848], [5.302, 6.1, 12.915], [0.245, 3.017, 9.409], [8.124, 0.929, 5.417], [9.148, 7.073, 11.343], [2.347, 9.667, 19.984], [0.527, 1.932, 23.152], [0.528, 7.187, 23.151], [5.78, 3.085, 23.574], [0.363, 9.598, 17.967], [9.336, 0.305, 18.184], [9.281, 8.336, 23.575], [9.278, 9.772, 22.047], [0.744, 8.314, 19.375], [9.096, 9.732, 19.91], [2.272, 8.334, 23.577], [7.527, 7.188, 23.156], [7.527, 0.683, 21.566], [4.027, 0.682, 21.564], [2.278, 4.521, 22.054], [5.778, 8.336, 23.583], [9.278, 5.894, 23.524], [6.206, 0.016, 14.9], [5.381, 1.836, 19.295], [6.624, 4.099, 17.822], [0.016, 3.186, 15.821], [5.849, 6.14, 17.631], [7.229, 2.679, 19.547], [0.158, 4.396, 14.228], [7.531, 3.409, 21.759], [4.028, 5.934, 21.569], [0.531, 5.925, 21.571], [2.609, 1.848, 19.172], [0.529, 3.4, 21.762], [4.027, 7.185, 23.155], [5.775, 0.645, 23.521], [2.276, 9.77, 22.046], [6.127, 7.826, 16.13], [0.527, 8.649, 21.752], [2.28, 5.892, 23.525], [5.779, 4.525, 22.05], [7.752, 6.688, 17.942], [4.066, 0.115, 19.391], [0.616, 6.825, 17.853], [5.777, 9.773, 22.052], [9.281, 4.523, 22.053], [9.492, 5.721, 18.322], [2.173, 4.273, 19.953], [9.322, 1.848, 19.607], [2.695, 1.699, 17.04], [9.405, 7.289, 19.673], [2.276, 3.082, 23.582], [3.704, 0.064, 17.469], [4.028, 3.408, 21.765], [3.305, 3.644, 17.504], [0.629, 4.296, 17.79], [4.036, 3.456, 19.406], [2.459, 7.132, 19.496], [9.276, 0.642, 23.519], [4.028, 8.656, 21.766], [0.527, 0.675, 21.567], [2.617, 5.529, 15.792], [5.894, 4.132, 20.095], [7.526, 5.935, 21.571], [8.731, 9.806, 15.239], [7.557, 8.326, 19.389], [9.278, 3.084, 23.579], [5.776, 5.894, 23.524], [7.689, 9.527, 17.715], [7.528, 1.939, 23.148], [0.535, 2.936, 19.354], [7.527, 8.656, 21.765], [2.276, 0.64, 23.518], [4.027, 1.935, 23.15], [2.351, 5.683, 17.829], [9.358, 4.342, 19.798], [5.162, 5.34, 15.82], [4.274, 2.245, 15.747], [6.404, 10.105, 13.124], [9.675, 1.942, 14.415], [5.743, 7.262, 19.449], [6.955, 2.872, 15.316], [7.182, 9.338, 15.944], [0.435, 1.755, 17.478], [4.234, 7.074, 15.251], [9.48, 0.183, 13.951], [4.108, 6.856, 19.991], [1.914, 2.827, 15.493], [10.045, 3.434, 12.597], [7.842, 1.944, 17.633], [3.867, 7.236, 17.241], [3.455, 3.897, 15.369], [8.866, 4.231, 16.641], [5.794, 9.709, 19.952], [5.692, 1.765, 14.863], [5.506, 1.968, 13.151], [4.216, 5.439, 18.84], [0.592, 10.21, 13.391]]}, "structure_after_r2SCAN": {"cell_angstrom": [10.5, 10.5, 29.0], "elements": "O O O O O O Si O O O O Si O Si O O O O O O Si Si O O O Si O O Si Si O O Si O O O Si Si O O O Si O Si O Si O O O O O Si Si Si O O Si Si O Si O Si O Si O O O Si O O O Si O Hf Hf O O Hf O Hf Hf O O Hf O O Hf O O O O O Hf Hf Hf O O O O O O Hf O Hf O O O Hf O Hf O Hf Hf Hf O O Hf O O O O O O Hf O O O O O O O O Hf O O O Hf Hf O O Hf Hf O O O Al O O O Al O Po Al Al O Po O O Al O O Al O O O", "tags": "011100101001001010101011100101000010110010110100011001110010010011011101122211221122222221111111222122221222111221111121211112221121122121222111111111111111111111111", "positions_angstrom": [[5.513, 0.102, 5.73], [9.506, 0.626, 9.955], [10.421, 6.271, 12.052], [6.172, 7.25, 10.586], [1.048, 9.253, 6.494], [4.401, 6.578, 8.618], [4.335, 3.409, 9.85], [0.268, 1.223, 5.689], [4.954, 10.248, 12.076], [9.171, 1.807, 7.675], [7.974, 6.078, 5.561], [1.603, 0.594, 12.291], [6.774, 4.021, 6.539], [9.333, 6.546, 8.302], [8.254, 0.236, 12.424], [2.059, 8.61, 8.807], [8.993, 8.702, 11.038], [5.366, 3.629, 8.621], [9.229, 6.433, 9.87], [2.837, 3.448, 9.18], [5.04, 7.733, 9.554], [8.251, 4.642, 6.339], [4.517, 4.604, 10.924], [7.951, 6.492, 12.206], [4.021, 4.121, 13.54], [6.03, 10.327, 8.744], [4.247, 4.987, 6.576], [6.931, 10.44, 10.16], [10.263, 1.562, 8.827], [2.372, 8.854, 10.348], [8.074, 7.434, 7.748], [4.642, 2.486, 6.322], [9.298, 1.867, 6.055], [9.106, 3.44, 5.617], [0.508, 1.725, 11.864], [2.879, 0.58, 6.229], [4.48, 1.273, 12.116], [1.429, 6.24, 11.356], [4.71, 0.629, 8.203], [7.489, 8.835, 5.634], [2.981, 1.321, 12.787], [4.408, 0.924, 6.613], [1.429, 7.859, 11.152], [7.806, 3.453, 16.454], [7.22, 0.104, 7.69], [4.126, 5.175, 12.382], [5.75, 8.758, 8.507], [9.016, 5.047, 7.729], [2.831, 7.26, 6.673], [1.32, 4.088, 11.539], [2.043, 10.325, 10.916], [1.318, 0.357, 6.609], [1.547, 7.996, 7.4], [1.466, 3.982, 9.881], [2.785, 6.083, 12.246], [1.464, 5.619, 9.789], [7.268, 7.373, 6.314], [4.265, 6.544, 6.996], [6.596, 8.504, 13.055], [5.257, 3.793, 7.008], [1.049, 0.831, 8.146], [6.48, 7.184, 12.176], [5.643, 7.14, 6.354], [7.098, 10.354, 6.079], [4.511, 2.026, 10.666], [3.925, 8.441, 10.47], [0.276, 7.023, 7.682], [8.442, 10.241, 10.82], [5.313, 6.246, 12.833], [0.238, 3.03, 9.393], [8.124, 0.929, 5.417], [9.182, 7.084, 11.334], [2.683, 9.785, 19.716], [0.867, 2.069, 22.891], [0.868, 7.324, 22.889], [6.12, 3.222, 23.312], [0.664, 9.718, 17.694], [9.633, 0.404, 17.932], [9.622, 8.473, 23.314], [9.619, 9.909, 21.785], [1.042, 8.455, 19.132], [9.463, 9.838, 19.656], [2.613, 8.471, 23.315], [7.867, 7.325, 22.894], [7.867, 0.82, 21.304], [4.367, 0.819, 21.302], [2.618, 4.658, 21.792], [6.118, 8.473, 23.322], [9.618, 6.031, 23.263], [6.427, 0.12, 14.818], [5.742, 1.954, 19.031], [6.871, 4.237, 17.536], [0.314, 3.3, 15.689], [6.137, 6.288, 17.394], [7.567, 2.81, 19.295], [0.322, 4.451, 14.069], [7.871, 3.546, 21.498], [4.368, 6.071, 21.307], [0.871, 6.062, 21.31], [3.012, 1.949, 18.918], [0.869, 3.536, 21.5], [4.367, 7.322, 22.894], [6.115, 0.782, 23.259], [2.617, 9.907, 21.784], [6.346, 7.926, 15.958], [0.868, 8.786, 21.491], [2.62, 6.029, 23.264], [6.119, 4.662, 21.788], [8.038, 6.83, 17.721], [4.405, 0.232, 19.125], [0.912, 6.955, 17.632], [6.117, 9.91, 21.79], [9.622, 4.66, 21.791], [9.78, 5.873, 18.087], [2.495, 4.374, 19.685], [9.606, 1.96, 19.375], [2.993, 1.785, 16.821], [9.711, 7.397, 19.452], [2.616, 3.218, 23.32], [4.032, 0.156, 17.213], [4.368, 3.545, 21.503], [3.583, 3.787, 17.264], [0.9, 4.413, 17.57], [4.391, 3.576, 19.144], [2.733, 7.228, 19.318], [9.617, 0.779, 23.258], [4.369, 8.793, 21.505], [0.867, 0.812, 21.306], [2.839, 5.68, 15.589], [6.246, 4.267, 19.833], [7.867, 6.072, 21.31], [8.96, 9.849, 15.156], [7.853, 8.442, 19.186], [9.618, 3.221, 23.317], [6.116, 6.031, 23.262], [7.939, 9.664, 17.548], [7.868, 2.076, 22.887], [0.813, 3.06, 19.145], [7.867, 8.793, 21.503], [2.616, 0.777, 23.256], [4.367, 2.072, 22.888], [2.622, 5.797, 17.657], [9.666, 4.46, 19.549], [5.346, 5.462, 15.62], [4.582, 2.367, 15.602], [6.445, 10.257, 13.016], [9.884, 1.981, 14.352], [6.035, 7.391, 19.206], [7.238, 3.028, 15.047], [7.391, 9.426, 15.809], [0.751, 1.866, 17.316], [4.39, 7.198, 15.112], [9.647, 0.231, 13.855], [4.404, 6.983, 19.74], [2.194, 2.955, 15.318], [10.118, 3.408, 12.558], [8.173, 2.111, 17.36], [4.072, 7.38, 17.08], [3.766, 4.048, 15.276], [9.139, 4.409, 16.416], [6.137, 9.832, 19.708], [5.978, 1.872, 14.733], [5.741, 1.831, 13.007], [4.521, 5.56, 18.616], [0.761, 10.218, 13.35]]}, "run_times": ["melt and quench of 2 cells with the learned potential PET-MAD, 64 runs (165 atoms): 3,810 to 7,407 s each on 4 vCPUs (AMD EPYC).", "r²SCAN relaxation, 127 runs (165 atoms): 298 to 1,766 s each on 16 vCPUs (AMD EPYC, Intel Xeon).", "HSE06 single point, 4 runs (165 atoms): 636 to 881 s each on 16 vCPUs (AMD EPYC, Intel Xeon)."]}